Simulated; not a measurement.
{"material": "amorphous SiO₂/largely crystalline HfO₂ with an oxide layer of 50% Ag and 50% Y, at 10.9×10¹⁴ cations/cm²", "family": "thinner and thicker dipole layers between amorphous silica and largely crystalline hafnia", "design": {"dopant": "Ag", "codopant": "Y", "share": 50, "cations": 12}, "added_cations_1e14_per_cm2": {"Ag": 5.44, "Y": 5.44}, "method": "Learned potentials made this structure. NEP89 quenched the two films, and PET-MAD relaxed them, and then, with every mass set to 25 u, melted the middle of the stack at 5000 K, held it at 3200 K for 4.5 ps, cooled it to 1400 K in 9 ps and then to 100 K, and relaxed it. r²SCAN at 500 eV (PAW, Γ point, dipole correction) then relaxed it for up to 12 steps, towards 0.12 eV/Å. Atoms tagged 0 stayed where the potentials put them, and those tagged 2 moved as one body. The undoped stacks' and crystalline oxides' values were calculated beforehand in the DFT code, with the same PAW files. A threshold shift is the vacuum step of a blank, which is the same stack with a layer of HfO₂, less this stack's. The blank's layer has as many cations as this one. What HSE06 adds to the blank is taken from a blank with eight. No cell was tested for whether bonds still join the silica to the hafnia.", "check_against_measurements": "At this dose the method failed its check. With La, Al and Y, mean shifts from the blank were 0.37 V off, where predicting no shift gives 0.29, though the three came out in the measured order. From the stack with no layer, which wasn't the check's zero, they were 0.20 V off. The measured values were interpolated or scaled from other doses, and the other elements and quantities are unchecked at this one. No measured shift was compared for Ag. Measured with Y alone, in other stacks: −0.14 V for 0.1 nm of its oxide, and −0.22 V for 0.7 nm (Zheng et al., IEEE Transactions on Electron Devices, 2022).", "limits": "There is no silicon channel, gate metal or fixed charge, and the layer was put at the interface by hand. The potentials have no explicit long-range electrostatics. PET-MAD's energies favour large dipoles more than r²SCAN's do, so it probably exaggerates differences between layers. The slab's free faces can set its gap. The melt's height is fixed by an assumed volume for each oxide, which the added thickness mostly repeats.", "note": "This is one small glass. Its step scatters from glass to glass by 0.6 to 1.2 V, depending on the layer, so only the mean of many is a prediction. A state's shares are as the DFT code divides it among the atoms, and another division would give other shares.", "zero_of_the_shifts": "The blank only adds HfO₂ to HfO₂, which should shift nothing, yet its vacuum step lies 0.41 ± 0.05 V from that of the stack with no layer, for an unknown cause. So the zero of these shifts is unsure by about that much, and those from the blank were mostly more negative than the measured ones.", "threshold_shift_of_all_cells_V": {"mean": -1.019, "standard_error": 0.088, "cells": 117, "mean_from_the_stack_with_no_layer": -0.579}, "r2SCAN": {"vacuum_step_hafnia_less_silica_eV": 0.301, "slab_gap_eV": 2.261, "highest_filled_state_shares": {"Si": 0.02, "O": 0.43, "Hf": 0.0, "Y": 0.01, "Ag": 0.54}, "lowest_empty_state_shares": {"Si": 0.04, "O": 0.43, "Hf": 0.01, "Y": 0.02, "Ag": 0.5}, "threshold_shift_V": -2.022, "largest_force_left_eV_per_angstrom": 0.102, "dopants": {"Ag": {"effective_coordination_number": 2.81, "oxygen_bond_angstrom": 2.288, "share_of_its_oxygens_on_Si": 0.8, "share_of_its_oxygens_on_Hf": 0.13}, "Y": {"effective_coordination_number": 5.4, "oxygen_bond_angstrom": 2.271, "share_of_its_oxygens_on_Si": 0.5, "share_of_its_oxygens_on_Hf": 0.6}}, "Si_O_Si_bridges": 40, "oxygens_on_one_Si": 16, "O_O_bonds": 0}, "structure_from_the_learned_potentials": {"cell_angstrom": [10.5, 10.5, 30.0], "elements": "Si O O Si Si O O O O Si O O O Si O Si O Si O O O O Si O Si Si Si Si O O Si O O O Si Si Si Si O O O O Si O O O Si O O O O O O O O Si O O O O O O O O O Si O Si O Si O Si O O O Hf O O Hf O Hf Hf Hf O O Hf Hf O Hf O O O Hf O Hf O O O O O Hf Hf O O Hf O Hf O O O O O O Hf Hf O O Hf O O O O O Hf O Hf O O O Hf O Hf O O O Hf Hf O O Hf O O O O O O Y O O Ag O O Ag O Y Y Y O Ag O Ag O Y Ag Ag O Y O", "tags": "011110101110101011011100011100110011010010000101001111111101111000100001212211212121211222211211112122212211112111122122121122222212211212112121111111111111111111111111", "positions_angstrom": [[6.169, 8.598, 8.461], [0.871, 10.268, 11.493], [9.862, 3.156, 9.698], [9.838, 10.042, 10.943], [7.404, 6.806, 12.208], [3.147, 6.063, 6.702], [3.757, 2.367, 14.402], [7.966, 6.501, 5.958], [3.902, 8.458, 11.841], [8.658, 9.287, 13.655], [7.581, 8.266, 12.94], [3.481, 0.656, 8.121], [7.83, 5.776, 13.366], [1.668, 5.991, 7.392], [8.969, 10.228, 12.294], [1.436, 3.488, 6.093], [7.088, 0.894, 17.658], [1.493, 1.083, 12.274], [7.749, 8.847, 8.652], [3.25, 4.079, 16.393], [5.091, 1.238, 10.157], [1.342, 7.137, 11.471], [9.06, 3.06, 6.438], [9.16, 4.525, 7.083], [2.323, 1.757, 8.309], [0.146, 3.725, 11.017], [4.87, 3.083, 13.412], [2.03, 6.165, 10.421], [2.502, 4.258, 5.08], [5.231, 5.897, 5.302], [8.708, 7.749, 9.449], [8.108, 6.911, 10.715], [0.892, 1.212, 8.831], [1.892, 6.64, 8.872], [4.668, 7.32, 11.015], [0.873, 0.997, 15.405], [6.396, 6.218, 6.446], [4.258, 8.372, 15.772], [6.425, 4.864, 7.383], [9.197, 1.808, 7.472], [5.828, 6.62, 11.911], [5.918, 7.503, 7.301], [6.14, 3.351, 6.806], [2.119, 2.193, 6.757], [5.834, 2.175, 7.875], [2.953, 2.643, 9.565], [3.899, 4.96, 5.729], [7.771, 10.188, 14.629], [10.445, 3.09, 5.498], [4.702, 3.563, 6.057], [6.155, 2.088, 13.48], [3.022, 1.054, 11.78], [1.368, 4.677, 10.586], [0.756, 2.413, 11.835], [3.652, 6.115, 10.622], [3.853, 2.087, 10.822], [4.371, 3.211, 11.852], [9.151, 0.699, 10.002], [7.493, 2.953, 5.923], [5.146, 4.527, 14.046], [5.412, 8.049, 9.761], [9.863, 8.682, 10.115], [10.108, 1.992, 15.428], [9.209, 6.753, 8.29], [0.376, 6.528, 6.471], [5.028, 0.92, 8.54], [1.269, 2.428, 19.403], [9.854, 1.72, 8.954], [5.696, 10.062, 8.04], [9.309, 6.097, 6.841], [1.32, 4.409, 7.452], [3.493, 2.546, 16.028], [7.345, 10.205, 23.103], [3.256, 0.714, 18.91], [2.092, 2.47, 24.868], [5.596, 3.841, 23.393], [7.612, 6.212, 19.499], [3.04, 7.73, 16.665], [3.847, 6.425, 24.496], [2.211, 8.882, 21.318], [2.095, 3.84, 23.395], [7.18, 7.754, 20.813], [9.095, 9.092, 23.396], [0.639, 5.947, 17.109], [5.598, 5.28, 24.919], [7.225, 2.242, 20.852], [0.662, 7.888, 20.434], [7.344, 7.68, 22.911], [0.347, 6.426, 24.496], [0.342, 7.678, 22.911], [9.095, 7.721, 24.869], [5.254, 6.068, 17.983], [3.937, 7.97, 20.678], [5.597, 0.03, 24.918], [1.325, 0.778, 18.365], [10.477, 5.894, 20.116], [9.737, 1.036, 18.058], [8.968, 3.51, 21.253], [2.092, 7.72, 24.871], [9.112, 8.589, 21.003], [2.094, 9.09, 23.397], [7.347, 6.426, 24.495], [3.84, 7.678, 22.912], [0.864, 10.184, 16.367], [0.345, 1.177, 24.493], [0.345, 10.204, 23.105], [0.231, 3.87, 20.43], [5.66, 3.655, 21.271], [5.57, 1.226, 20.119], [7.139, 3.341, 19.074], [0.341, 2.428, 22.909], [7.916, 6.571, 16.843], [2.018, 3.907, 21.325], [8.382, 2.543, 17.679], [9.392, 6.04, 18.314], [9.095, 0.03, 24.919], [3.839, 2.428, 22.91], [5.149, 0.205, 18.46], [0.347, 4.956, 23.106], [2.096, 0.029, 24.92], [4.002, 4.177, 19.201], [5.593, 2.471, 24.864], [7.517, 3.219, 15.989], [6.307, 7.659, 17.565], [2.098, 5.278, 24.92], [3.846, 1.177, 24.494], [9.092, 2.471, 24.865], [3.846, 4.955, 23.105], [5.593, 7.721, 24.867], [9.096, 3.842, 23.393], [3.643, 9.109, 14.496], [7.346, 1.178, 24.492], [3.845, 10.204, 23.106], [8.407, 0.738, 20.475], [0.601, 9.878, 19.566], [5.595, 9.092, 23.395], [5.816, 4.895, 19.634], [7.341, 2.43, 22.908], [7.331, 8.836, 18.938], [9.044, 9.957, 19.196], [9.096, 5.28, 24.919], [5.41, 6.504, 20.8], [7.346, 4.957, 23.103], [2.416, 7.004, 19.647], [10.029, 8.674, 14.218], [2.045, 1.777, 16.313], [0.759, 7.931, 16.124], [4.721, 8.742, 18.956], [1.589, 6.936, 14.375], [0.42, 4.148, 15.878], [10.06, 7.967, 18.462], [9.668, 3.976, 18.445], [0.168, 5.724, 13.353], [4.646, 1.674, 16.77], [3.547, 2.515, 20.513], [2.985, 5.716, 17.865], [2.026, 8.524, 12.939], [5.457, 7.213, 15.592], [7.547, 1.639, 11.854], [1.368, 0.674, 13.85], [5.509, 9.513, 13.184], [9.605, 4.373, 12.03], [6.467, 1.112, 15.525], [9.172, 3.178, 13.8], [3.238, 5.6, 14.298], [5.319, 9.417, 16.605], [6.813, 5.344, 15.186], [5.681, 8.991, 21.329]]}, "structure_after_r2SCAN": {"cell_angstrom": [10.5, 10.5, 30.0], "elements": "Si O O Si Si O O O O Si O O O Si O Si O Si O O O O Si O Si Si Si Si O O Si O O O Si Si Si Si O O O O Si O O O Si O O O O O O O O Si O O O O O O O O O Si O Si O Si O Si O O O Hf O O Hf O Hf Hf Hf O O Hf Hf O Hf O O O Hf O Hf O O O O O Hf Hf O O Hf O Hf O O O O O O Hf Hf O O Hf O O O O O Hf O Hf O O O Hf O Hf O O O Hf Hf O O Hf O O O O O O Y O O Ag O O Ag O Y Y Y O Ag O Ag O Y Ag Ag O Y O", "tags": "011110101110101011011100011100110011010010000101001111111101111000100001212211212121211222211211112122212211112111122122121122222212211212112121111111111111111111111111", "positions_angstrom": [[6.169, 8.598, 8.461], [0.774, 10.351, 11.476], [9.852, 3.172, 9.659], [9.75, 10.08, 10.93], [7.363, 6.808, 12.154], [3.147, 6.063, 6.702], [3.469, 2.666, 14.271], [7.966, 6.501, 5.958], [3.926, 8.493, 11.795], [8.42, 9.401, 13.582], [7.524, 8.296, 12.789], [3.481, 0.656, 8.121], [7.748, 5.821, 13.363], [1.668, 5.991, 7.392], [8.842, 10.334, 12.244], [1.436, 3.488, 6.093], [6.902, 1.182, 17.578], [1.399, 1.188, 12.24], [7.749, 8.847, 8.652], [2.978, 4.39, 16.248], [5.047, 1.269, 10.158], [1.354, 7.193, 11.429], [9.06, 3.06, 6.438], [9.16, 4.525, 7.083], [2.323, 1.757, 8.309], [0.087, 3.809, 10.976], [4.664, 3.319, 13.349], [2.024, 6.176, 10.419], [2.502, 4.258, 5.08], [5.231, 5.897, 5.302], [8.688, 7.736, 9.453], [8.059, 6.851, 10.66], [0.892, 1.212, 8.831], [1.892, 6.64, 8.872], [4.658, 7.32, 10.993], [0.699, 1.247, 15.278], [6.396, 6.218, 6.446], [4.081, 8.718, 15.647], [6.425, 4.864, 7.383], [9.197, 1.808, 7.472], [5.796, 6.589, 11.868], [5.918, 7.503, 7.301], [6.14, 3.351, 6.806], [2.119, 2.193, 6.757], [5.834, 2.175, 7.875], [2.951, 2.704, 9.496], [3.899, 4.96, 5.729], [7.374, 10.308, 14.393], [10.445, 3.09, 5.498], [4.702, 3.563, 6.057], [5.947, 2.343, 13.523], [2.925, 1.131, 11.71], [1.367, 4.695, 10.561], [0.653, 2.509, 11.822], [3.642, 6.121, 10.607], [3.801, 2.15, 10.78], [4.268, 3.328, 11.759], [9.113, 0.68, 9.924], [7.493, 2.953, 5.923], [4.909, 4.79, 13.934], [5.407, 8.048, 9.746], [9.799, 8.671, 10.188], [9.971, 2.253, 15.122], [9.209, 6.753, 8.29], [0.376, 6.528, 6.471], [5.028, 0.92, 8.54], [1.0, 2.76, 19.3], [9.854, 1.72, 8.954], [5.696, 10.062, 8.04], [9.309, 6.097, 6.841], [1.32, 4.409, 7.452], [3.255, 2.855, 15.908], [7.003, 10.645, 22.904], [3.008, 1.0, 18.773], [1.749, 2.909, 24.669], [5.253, 4.28, 23.194], [7.223, 6.714, 19.193], [2.843, 8.08, 16.508], [3.505, 6.864, 24.297], [1.87, 9.271, 21.117], [1.753, 4.279, 23.196], [6.822, 8.192, 20.622], [8.752, 9.531, 23.196], [0.385, 6.244, 16.977], [5.256, 5.719, 24.72], [6.911, 2.652, 20.688], [0.303, 8.292, 20.272], [7.002, 8.119, 22.712], [0.005, 6.866, 24.297], [0.0, 8.118, 22.712], [8.753, 8.16, 24.67], [5.016, 6.294, 17.702], [3.571, 8.291, 20.512], [5.255, 0.469, 24.719], [1.074, 1.119, 18.241], [10.107, 6.29, 19.974], [9.511, 1.431, 17.819], [8.626, 3.96, 21.07], [1.75, 8.159, 24.672], [8.75, 9.018, 20.793], [1.752, 9.53, 23.198], [7.005, 6.865, 24.296], [3.498, 8.118, 22.713], [0.647, 10.483, 16.295], [0.003, 1.616, 24.294], [0.003, 10.643, 22.906], [-0.075, 4.241, 20.283], [5.326, 4.044, 21.081], [5.294, 1.592, 19.984], [6.828, 3.747, 18.908], [-0.001, 2.867, 22.71], [7.695, 6.878, 16.641], [1.717, 4.351, 21.129], [8.112, 2.904, 17.59], [9.133, 6.398, 18.144], [8.753, 0.469, 24.72], [3.496, 2.867, 22.71], [4.906, 0.441, 18.41], [0.005, 5.395, 22.907], [1.754, 0.468, 24.72], [3.681, 4.563, 19.042], [5.25, 2.91, 24.665], [7.309, 3.522, 15.885], [6.107, 7.91, 17.442], [1.756, 5.717, 24.721], [3.503, 1.616, 24.295], [8.75, 2.91, 24.666], [3.503, 5.394, 22.906], [5.251, 8.16, 24.668], [8.753, 4.281, 23.194], [3.527, 9.432, 14.336], [7.004, 1.617, 24.293], [3.502, 10.643, 22.906], [8.173, 1.234, 20.217], [0.25, 10.247, 19.394], [5.252, 9.531, 23.195], [5.493, 5.272, 19.453], [6.998, 2.87, 22.709], [6.944, 9.306, 18.778], [8.703, 10.394, 18.952], [8.754, 5.719, 24.72], [5.092, 6.871, 20.629], [7.004, 5.396, 22.904], [2.062, 7.358, 19.467], [9.731, 8.878, 14.302], [1.828, 2.067, 16.208], [0.532, 8.26, 16.041], [4.403, 8.973, 18.779], [1.409, 7.225, 14.286], [0.159, 4.39, 15.746], [9.734, 8.335, 18.243], [9.409, 4.329, 18.309], [0.05, 5.905, 13.28], [4.437, 2.022, 16.647], [3.239, 2.893, 20.353], [2.709, 6.058, 17.696], [2.03, 8.68, 12.817], [5.277, 7.568, 15.462], [7.27, 1.522, 12.006], [1.285, 0.772, 13.799], [5.419, 9.794, 12.975], [9.557, 4.555, 11.91], [6.213, 1.275, 15.494], [8.728, 3.504, 13.69], [3.04, 5.88, 14.204], [5.119, 9.78, 16.486], [6.543, 5.594, 15.142], [5.313, 9.404, 21.118]]}, "run_times": ["melt and quench of 2 cells with the learned potential PET-MAD, 64 runs (168 atoms): 2,908 to 5,626 s each on 4 vCPUs (AMD EPYC, Intel Xeon).", "r²SCAN relaxation, 120 runs (168 atoms): 112 to 866 s each on 16 vCPUs (AMD EPYC, Intel Xeon).", "HSE06 single point, 4 runs (168 atoms): 666 to 1,757 s each on 16 vCPUs (AMD EPYC, Intel Xeon)."]}